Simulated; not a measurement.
{"formula": "TiNbCu2Si4", "space_group": "P4mm", "property": "electric field gradients and quadrupole couplings", "method": {"name": "r²SCAN", "program": "dft", "known_error": "In our tests on 74 crystals, 83 quadrupole couplings of various elements lay typically 10% from the measured ones, and within 25% four times in five, though small ones can be far off."}, "notes": ["The gradients are for atoms at rest. Vzz is the tensor's principal value of largest size. A coupling is the size of eQVzz/h, for the isotope's tabulated quadrupole moment Q (Stone, IAEA, INDC(NDS)-0833, 2021). A site's number counts its element's sites in the structure's order."], "caution": "Some of these results are doubtful; see the notes after them.", "structure": {"cell": {"a": 3.564, "c": 8.679}, "sites": [["Ti", "1a", 0, 0, 0], ["Nb", "1b", 0.5, 0.5, 0.4565], ["Cu", "2c", 0.5, 0, 0.7366], ["Si", "1a", 0, 0, 0.5528], ["Si", "1b", 0.5, 0.5, 0.9217], ["Si", "2c", 0.5, 0, 0.2257]], "relaxed_in": "r²SCAN", "starting_structure": "a calculated one from the Open Quantum Materials Database"}, "values": {"sites": {"Ti": {"Vzz_1e21_V_per_m2": -0.67, "asymmetry": 0.0, "isotope": "49Ti", "quadrupole_coupling_size_MHz": 4.01, "highest_NQR_line_MHz": 0.86}, "Nb": {"Vzz_1e21_V_per_m2": -2.12, "asymmetry": 0.0, "isotope": "93Nb", "quadrupole_coupling_size_MHz": 16.4, "highest_NQR_line_MHz": 2.74}, "Cu": {"Vzz_1e21_V_per_m2": 1.34, "asymmetry": 0.19, "Vzz_axis": "along c", "isotope": "63Cu", "quadrupole_coupling_size_MHz": 7.15, "highest_NQR_line_MHz": 3.59}, "Si1": {"Vzz_1e21_V_per_m2": 3.15, "asymmetry": 0.0}, "Si2": {"Vzz_1e21_V_per_m2": 4.36, "asymmetry": 0.0}, "Si3": {"Vzz_1e21_V_per_m2": -3.07, "asymmetry": 0.08}}}, "ground_state": {"method": "r²SCAN", "program": "dft", "energy_above_hull_meV_per_atom": 0, "magnetic_order": "none"}, "notes_on_the_results": {"notes": ["By Löwdin's projections, Cu's d orbitals hold 9.69 electrons, and dxy + dx²−y² − (dxz + dyz)/2 − dz² is +0.03, with z along the axis of Vzz. These counts move charge from anions to cations, so they compare only between sites with like neighbours, and to about 0.03 electron. A positive imbalance makes Vzz more positive, but uneven p orbitals, which aren't counted, often outweigh it.", "At Ti, Nb, Si1, Si2 and Si3, a coarser mesh of k-points may change the gradient by up to a quarter, or by 0.04 × 10²¹ V/m² where it is small."]}, "run_times": {"this_property": ["r²SCAN single point with electric field gradients (8 atoms, 3,584 k-points): 22 s on 16 vCPUs (AMD EPYC).", "r²SCAN single point with electric field gradients (8 atoms, 1,620 k-points): 26 s on 4 vCPUs (AMD EPYC).", "r²SCAN single point (8 atoms, 784 k-points): 25 s on 4 vCPUs (AMD EPYC).", "Together these used 9.3 vCPU-minutes."]}}